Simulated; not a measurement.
{"series": "β-Hydride elimination from X in SeHX, in the gas", "what_changes": "the ligand X", "about": "These values are gathered from the members' own records, and the series may have further members that aren't given here. A pair of members is compared in the methods that have both. The methods disagree on it if two put it in opposite orders, each by more than any stated margin, and it's otherwise too close to tell if one is within that margin. Signs are counted likewise. A percentage is null where the mean size is within the margin. Agreement between methods doesn't show that they're right.", "quantities": [{"quantity": "the reaction's enthalpy at 298 K, in kJ/mol", "methods_and_checks": ["Single points, in Gaussian bases, on PBE0-D3(BJ) structures, with shared vibrational and spin–orbit terms. CCSD(T) is in a triple-zeta basis, with MP2's correction to quadruple zeta. A member may never have been made. The check that follows covers only the members that are marked as within it. On 16 measured enthalpies of reductive elimination (of H2, CH4, SiH4 or a halogen, mostly from groups 13 and 14), ωB97M-V is off by a mean of 11 kJ/mol (3.7%), and passes the marks that were set beforehand."], "members": [{"member": "SeHEt (X = Et)", "ωB97M-V": 86.5, "PBE0-D3(BJ)": 101.6, "r²SCAN-D4": 92.7, "ωB97M(2)": 89.6, "CCSD(T)": 84.1}, {"member": "SeH(nPr) (X = nPr, propyl)", "ωB97M-V": 74.7, "PBE0-D3(BJ)": 87.1, "r²SCAN-D4": 77.8, "ωB97M(2)": 78.4, "CCSD(T)": 74.3}, {"member": "SeH(iPr) (X = iPr, isopropyl)", "ωB97M-V": 80.7, "PBE0-D3(BJ)": 92.6, "r²SCAN-D4": 84.5, "ωB97M(2)": 85.1, "CCSD(T)": 81.3}, {"member": "SeH(iBu) (X = iBu, isobutyl)", "ωB97M-V": 66.0, "PBE0-D3(BJ)": 76.3, "r²SCAN-D4": 66.4, "ωB97M(2)": 69.9, "CCSD(T)": 67.0}, {"member": "SeH(tBu) (X = tBu, tert-butyl)", "note": "The DFT code warned of the saddle in ωB97M-V (changed spin), so that method's value is less sure. Its own record has more doubts.", "ωB97M-V": 75.8, "PBE0-D3(BJ)": 84.2, "r²SCAN-D4": 77.1, "ωB97M(2)": 81.1, "CCSD(T)": 78.6}, {"member": "SeH(vinyl) (X = vinyl, vinyl)", "ωB97M-V": 133.8, "PBE0-D3(BJ)": 158.2, "r²SCAN-D4": 150.4, "ωB97M(2)": 131.1, "CCSD(T)": 128.5}, {"member": "SeH(NHMe) (X = NHMe, methylamido)", "ωB97M-V": 26.5, "PBE0-D3(BJ)": 40.2, "r²SCAN-D4": 31.6, "ωB97M(2)": 27.7, "CCSD(T)": 20.0}, {"member": "SeH(NMe2) (X = NMe2, dimethylamido)", "ωB97M-V": 20.7, "PBE0-D3(BJ)": 31.2, "r²SCAN-D4": 22.6, "ωB97M(2)": 23.7, "CCSD(T)": 17.1}, {"member": "SeH(NEtMe) (X = NEtMe, ethylmethylamido)", "ωB97M-V": 1.3, "PBE0-D3(BJ)": 9.5, "r²SCAN-D4": 0.0, "ωB97M(2)": 4.7, "CCSD(T)": 0.2}, {"member": "SeH(NEt2) (X = NEt2, diethylamido)", "ωB97M-V": -0.1, "PBE0-D3(BJ)": 8.6, "r²SCAN-D4": -1.5, "ωB97M(2)": 3.0, "CCSD(T)": -0.9}, {"member": "SeH(NiPr2) (X = NiPr2, diisopropylamido)", "ωB97M-V": -11.5, "PBE0-D3(BJ)": -3.8, "r²SCAN-D4": -16.7, "ωB97M(2)": -9.4, "CCSD(T)": -12.9}, {"member": "SeH(OMe) (X = OMe, methoxo)", "ωB97M-V": -18.3, "PBE0-D3(BJ)": -9.7, "r²SCAN-D4": -13.2, "ωB97M(2)": -18.8, "CCSD(T)": -25.2}, {"member": "SeH(OEt) (X = OEt, ethoxo)", "ωB97M-V": -41.4, "PBE0-D3(BJ)": -35.5, "r²SCAN-D4": -40.2, "ωB97M(2)": -39.9, "CCSD(T)": -44.1}, {"member": "SeH(OiPr) (X = OiPr, isopropoxo)", "ωB97M-V": -55.7, "PBE0-D3(BJ)": -51.5, "r²SCAN-D4": -56.6, "ωB97M(2)": -53.1, "CCSD(T)": -55.9}], "agreement": {"margin": 4.0, "all methods": {"on_each_member's_sign": {"agree": 11, "disagree": 0, "too_close_to_tell": 3}, "on_each_pair's_order": {"agree": 85, "disagree": 0, "too_close_to_tell": 6}}, "PBE0-D3(BJ) against ωB97M-V": {"on_each_member's_sign": {"agree": 11, "disagree": 0, "too_close_to_tell": 3}, "on_each_pair's_order": {"agree": 89, "disagree": 0, "too_close_to_tell": 2}, "mean_difference": 10.7, "mean_absolute_difference_as_percent_of_the_mean_size": 21.6, "mean_absolute_difference_in_changes_between_members_as_percent_of_their_mean_size": 7.9}, "r²SCAN-D4 against ωB97M-V": {"on_each_member's_sign": {"agree": 12, "disagree": 0, "too_close_to_tell": 2}, "on_each_pair's_order": {"agree": 88, "disagree": 0, "too_close_to_tell": 3}, "mean_difference": 2.56, "mean_absolute_difference_as_percent_of_the_mean_size": 7.7, "mean_absolute_difference_in_changes_between_members_as_percent_of_their_mean_size": 8.2}, "ωB97M(2) against ωB97M-V": {"on_each_member's_sign": {"agree": 12, "disagree": 0, "too_close_to_tell": 2}, "on_each_pair's_order": {"agree": 87, "disagree": 0, "too_close_to_tell": 4}, "mean_difference": 2.44, "mean_absolute_difference_as_percent_of_the_mean_size": 5.8, "mean_absolute_difference_in_changes_between_members_as_percent_of_their_mean_size": 3.5}, "CCSD(T) against ωB97M-V": {"on_each_member's_sign": {"agree": 12, "disagree": 0, "too_close_to_tell": 2}, "on_each_pair's_order": {"agree": 86, "disagree": 0, "too_close_to_tell": 5}, "mean_difference": -1.92, "mean_absolute_difference_as_percent_of_the_mean_size": 5.2, "mean_absolute_difference_in_changes_between_members_as_percent_of_their_mean_size": 5.1}}}, {"quantity": "the saddle point's enthalpy over the separate reactants at 298 K, in kJ/mol", "methods_and_checks": ["Single points, in Gaussian bases, on PBE0-D3(BJ) structures, with shared vibrational and spin–orbit terms. CCSD(T) is in a triple-zeta basis, with MP2's correction to quadruple zeta. A member may never have been made. The check that follows covers only the members that are marked as within it. A check on 9 measured activation energies (of β-hydride elimination from alkyls of B, Al and Ga, and of the decay of SiH4, Si2H6 and GeH4) missed its marks, as only 5 gave a saddle in PBE0. With ωB97M-V added for such saddles, 9 of the same cases give one, and ωB97M-V is off by a mean of 10 kJ/mol (6.3%), and most on Si2H6, whose saddle lies under its products. Its changes between like molecules are 83% off, and too few are clear for a verdict."], "members": [{"member": "SeHEt (X = Et)", "ωB97M-V": 266.3, "PBE0-D3(BJ)": 248.2, "r²SCAN-D4": 230.4, "ωB97M(2)": 267.3, "CCSD(T)": 251.0}, {"member": "SeH(nPr) (X = nPr, propyl)", "ωB97M-V": 275.7, "PBE0-D3(BJ)": 256.6, "r²SCAN-D4": 240.0, "ωB97M(2)": 277.8, "CCSD(T)": 268.2}, {"member": "SeH(iPr) (X = iPr, isopropyl)", "ωB97M-V": 249.9, "PBE0-D3(BJ)": 228.3, "r²SCAN-D4": 208.5, "ωB97M(2)": 252.0, "CCSD(T)": 238.8}, {"member": "SeH(iBu) (X = iBu, isobutyl)", "ωB97M-V": 272.7, "PBE0-D3(BJ)": 253.0, "r²SCAN-D4": 237.5, "ωB97M(2)": 274.7, "CCSD(T)": 268.2}, {"member": "SeH(tBu) (X = tBu, tert-butyl)", "note": "The DFT code warned of the saddle in ωB97M-V (changed spin), so that method's value is less sure. The DFT code warned of the saddle in ωB97M(2) (changed spin), so that method's value is less sure. The DFT code warned of the saddle in r²SCAN-D4 (changed spin), so that method's value is less sure.", "ωB97M-V": 232.4, "PBE0-D3(BJ)": 208.4, "r²SCAN-D4": 188.0, "ωB97M(2)": 236.4, "CCSD(T)": 227.0}, {"member": "SeH(vinyl) (X = vinyl, vinyl)", "ωB97M-V": 338.1, "PBE0-D3(BJ)": 327.9, "r²SCAN-D4": 311.2, "ωB97M(2)": 339.2, "CCSD(T)": 328.5}, {"member": "SeH(OMe) (X = OMe, methoxo)", "note": "PBE0-D3(BJ) gave no saddle here that could be followed down to both sides, so for this barrier the structures and vibrations of the saddle and the reactants are ωB97M-V's.", "ωB97M-V": 267.8, "PBE0-D3(BJ)": 244.7, "r²SCAN-D4": 225.4, "ωB97M(2)": 266.5, "CCSD(T)": 245.6}], "agreement": {"margin": 4.0, "all methods": {"on_each_member's_sign": {"agree": 7, "disagree": 0}, "on_each_pair's_order": {"agree": 19, "disagree": 0, "too_close_to_tell": 2}}, "PBE0-D3(BJ) against ωB97M-V": {"on_each_member's_sign": {"agree": 7, "disagree": 0}, "on_each_pair's_order": {"agree": 19, "disagree": 0, "too_close_to_tell": 2}, "mean_difference": -19.4, "mean_absolute_difference_as_percent_of_the_mean_size": 7.1, "mean_absolute_difference_in_changes_between_members_as_percent_of_their_mean_size": 14.4}, "r²SCAN-D4 against ωB97M-V": {"on_each_member's_sign": {"agree": 7, "disagree": 0}, "on_each_pair's_order": {"agree": 19, "disagree": 0, "too_close_to_tell": 2}, "mean_difference": -37.4, "mean_absolute_difference_as_percent_of_the_mean_size": 13.8, "mean_absolute_difference_in_changes_between_members_as_percent_of_their_mean_size": 19.4}, "ωB97M(2) against ωB97M-V": {"on_each_member's_sign": {"agree": 7, "disagree": 0}, "on_each_pair's_order": {"agree": 19, "disagree": 0, "too_close_to_tell": 2}, "mean_difference": 1.57, "mean_absolute_difference_as_percent_of_the_mean_size": 0.7, "mean_absolute_difference_in_changes_between_members_as_percent_of_their_mean_size": 5.1}, "CCSD(T) against ωB97M-V": {"on_each_member's_sign": {"agree": 7, "disagree": 0}, "on_each_pair's_order": {"agree": 19, "disagree": 0, "too_close_to_tell": 2}, "mean_difference": -10.8, "mean_absolute_difference_as_percent_of_the_mean_size": 4.0, "mean_absolute_difference_in_changes_between_members_as_percent_of_their_mean_size": 20.4}}}]}